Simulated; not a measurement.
{"formula": "Ba2Pd6InAs", "space_group": "R-3m", "property": "electric field gradients and quadrupole couplings", "method": {"name": "r²SCAN", "program": "dft", "known_error": "In our tests on 74 crystals, 83 quadrupole couplings of various elements lay typically 10% from the measured ones, and within 25% four times in five, though small ones can be far off."}, "notes": ["The gradients are for atoms at rest. Vzz is the tensor's principal value of largest size. A coupling is the size of eQVzz/h, for the isotope's tabulated quadrupole moment Q (Stone, IAEA, INDC(NDS)-0833, 2021).", "Spin–orbit coupling is left out, which can move the gradients at and beside In. In our tests it moved some heavy elements' by next to nothing, and Bi's in Bi₂Se₃ by over half."], "caution": "Some of these results are doubtful; see the notes after them.", "structure": {"cell": {"a": 6.684, "c": 17.975}, "sites": [["Ba", "6c", 0, 0, 0.2791], ["Pd", "18h", 0.1373, 0.8627, 0.1179], ["In", "3a", 0, 0, 0], ["As", "3b", 0, 0, 0.5]], "relaxed_in": "r²SCAN", "starting_structure": "a calculated one from the Alexandria database"}, "values": {"sites": {"Ba": {"Vzz_1e21_V_per_m2": -2.65, "asymmetry": 0.0, "isotope": "137Ba", "quadrupole_coupling_size_MHz": 15.1, "highest_NQR_line_MHz": 7.56}, "Pd": {"Vzz_1e21_V_per_m2": null}, "In": {"Vzz_1e21_V_per_m2": -28.4, "asymmetry": 0.0, "isotope": "115In", "quadrupole_coupling_size_MHz": 531, "highest_NQR_line_MHz": 88.5}, "As": {"Vzz_1e21_V_per_m2": 5.3, "asymmetry": 0.0, "Vzz_axis": "along c", "isotope": "75As", "quadrupole_coupling_size_MHz": 39.8, "highest_NQR_line_MHz": 19.9}}}, "ground_state": {"method": "r²SCAN", "program": "dft", "energy_above_hull_meV_per_atom": 50, "magnetic_order": "none"}, "notes_on_the_results": {"notes": ["In 10²¹ V/m², Vzz comes out as −9.41 (asymmetry 0.80) at Pd. That isn't given as a value, since it's what is left of large parts that cancel, on which our codes have disagreed.", "By Löwdin's projections, As's p orbital along the axis of Vzz holds 1.25 electrons, and the two across it 1.25 each on average. These counts move charge from anions to cations, so they compare only between sites with like neighbours, and to about 0.03 electron. In our tests an imbalance of under 0.2 electron followed the gradient poorly.", "At Ba and In, a coarser mesh of k-points may change the gradient by up to a quarter, or by 0.04 × 10²¹ V/m² where it is small.", "Where the asymmetry is near 1, Vzz's sign and axis say little."]}, "run_times": {"this_property": ["r²SCAN single point with electric field gradients, 2 runs (10 atoms): 14 s (1,024 k-points) and 23 s (12×12×12 k-mesh) on 16 vCPUs (AMD EPYC).", "r²SCAN single point (10 atoms, 432 k-points): 27 s on 4 vCPUs (AMD EPYC).", "Together these used 12 vCPU-minutes."]}}